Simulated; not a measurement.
{"formula": "SrBi2B4O10", "space_group": "P-1", "property": "electric field gradients and quadrupole couplings", "method": {"name": "r²SCAN", "program": "dft", "known_error": "In our tests on 74 crystals, 83 quadrupole couplings of various elements lay typically 10% from the measured ones, and within 25% four times in five, though small ones can be far off."}, "notes": ["The gradients are for atoms at rest. Vzz is the tensor's principal value of largest size. A coupling is the size of eQVzz/h, for the isotope's tabulated quadrupole moment Q (Stone, IAEA, INDC(NDS)-0833, 2021, and for Bi arXiv:2503.19488). A site's number counts its element's sites in the structure's order. The gradients are calculated with harder PAW data than usual, which can change the gradients at elements other than Bi by about a tenth.", "Spin–orbit coupling is left out, which can move the gradients at and beside Bi. In our tests it moved some heavy elements' by next to nothing, and Bi's in Bi₂Se₃ by over half.", "The remaining notes are on the crystal's structure and ground state.", "With spin–orbit coupling a gap in r²SCAN is usually too narrow, so it needn't be nearer the real one than the gap without."], "caution": "Some of these results are doubtful; see the notes after them.", "values": {"sites": {"Sr": {"Vzz_1e21_V_per_m2": -3.62, "asymmetry": 0.63, "isotope": "87Sr", "quadrupole_coupling_size_MHz": 26.7, "highest_NQR_line_MHz": 4.3}, "Bi1": {"Vzz_1e21_V_per_m2": -52.9, "asymmetry": 0.4, "Vzz_axis": "at 41° to its shortest bond (to O)", "isotope": "209Bi", "quadrupole_coupling_size_MHz": 540, "highest_NQR_line_MHz": 88.8}, "Bi2": {"Vzz_1e21_V_per_m2": -24.8, "asymmetry": 0.44, "Vzz_axis": "at 33° to its shortest bond (to O)", "isotope": "209Bi", "quadrupole_coupling_size_MHz": 253, "highest_NQR_line_MHz": 41.4}, "B1": {"Vzz_1e21_V_per_m2": 3.04, "asymmetry": 0.23, "isotope": "11B", "quadrupole_coupling_size_MHz": 2.98, "highest_NQR_line_MHz": 1.5}, "B2": {"Vzz_1e21_V_per_m2": -0.57, "asymmetry": 0.59, "isotope": "11B", "quadrupole_coupling_size_MHz": 0.563, "highest_NQR_line_MHz": 0.297}, "B3": {"Vzz_1e21_V_per_m2": 3.03, "asymmetry": 0.46, "isotope": "11B", "quadrupole_coupling_size_MHz": 2.98, "highest_NQR_line_MHz": 1.54}, "B4": {"Vzz_1e21_V_per_m2": 2.98, "asymmetry": 0.35, "isotope": "11B", "quadrupole_coupling_size_MHz": 2.92, "highest_NQR_line_MHz": 1.49}, "O1": {"Vzz_1e21_V_per_m2": -7.41, "asymmetry": 0.81, "isotope": "17O", "quadrupole_coupling_size_MHz": 4.59, "highest_NQR_line_MHz": 1.25}, "O2": {"Vzz_1e21_V_per_m2": -7.56, "asymmetry": 0.49, "isotope": "17O", "quadrupole_coupling_size_MHz": 4.68, "highest_NQR_line_MHz": 1.35}, "O3": {"Vzz_1e21_V_per_m2": 8.25, "asymmetry": 0.44, "isotope": "17O", "quadrupole_coupling_size_MHz": 5.11, "highest_NQR_line_MHz": 1.48}, "O4": {"Vzz_1e21_V_per_m2": -5.06, "asymmetry": 0.4, "isotope": "17O", "quadrupole_coupling_size_MHz": 3.13, "highest_NQR_line_MHz": 0.913}, "O5": {"Vzz_1e21_V_per_m2": 8.23, "asymmetry": 0.11, "isotope": "17O", "quadrupole_coupling_size_MHz": 5.09, "highest_NQR_line_MHz": 1.52}, "O6": {"Vzz_1e21_V_per_m2": 5.47, "asymmetry": 0.62, "isotope": "17O", "quadrupole_coupling_size_MHz": 3.38, "highest_NQR_line_MHz": 0.954}, "O7": {"Vzz_1e21_V_per_m2": 7.08, "asymmetry": 0.62, "isotope": "17O", "quadrupole_coupling_size_MHz": 4.38, "highest_NQR_line_MHz": 1.23}, "O8": {"Vzz_1e21_V_per_m2": 7.45, "asymmetry": 0.31, "isotope": "17O", "quadrupole_coupling_size_MHz": 4.61, "highest_NQR_line_MHz": 1.36}, "O9": {"Vzz_1e21_V_per_m2": 7.67, "asymmetry": 0.46, "isotope": "17O", "quadrupole_coupling_size_MHz": 4.75, "highest_NQR_line_MHz": 1.37}, "O10": {"Vzz_1e21_V_per_m2": 5.5, "asymmetry": 0.98, "isotope": "17O", "quadrupole_coupling_size_MHz": 3.41, "highest_NQR_line_MHz": 0.903}}}, "structure": {"cell": {"a": 6.814, "b": 6.896, "c": 9.823, "alpha": 96.16, "beta": 109.12, "gamma": 101.61}, "sites": [["Sr", "2i", 0.0344, 0.3488, 0.166], ["Bi", "2i", 0.2653, 0.8613, 0.3361], ["Bi", "2i", 0.3017, 0.4775, 0.5978], ["B", "2i", 0.1542, 0.8921, 0.6326], ["B", "2i", 0.2005, 0.1998, 0.8248], ["B", "2i", 0.3975, 0.7042, 0.073], ["B", "2i", 0.4136, 0.2498, 0.0956], ["O", "2i", 0.0595, 0.317, 0.7493], ["O", "2i", 0.0824, 0.6842, 0.6056], ["O", "2i", 0.1149, 0.985, 0.7516], ["O", "2i", 0.211, 0.6681, 0.0947], ["O", "2i", 0.2202, 0.2085, 0.982], ["O", "2i", 0.2513, 0.9941, 0.5517], ["O", "2i", 0.3553, 0.6073, 0.4142], ["O", "2i", 0.3964, 0.7269, 0.933], ["O", "2i", 0.4125, 0.2799, 0.8176], ["O", "2i", 0.4226, 0.2774, 0.2363]], "relaxed_in": "r²SCAN", "starting_structure": "a calculated one from the Materials Project"}, "ground_state": {"method": "r²SCAN", "program": "dft", "energy_above_hull_meV_per_atom": 0, "magnetic_order": "none"}, "notes_on_the_results": {"notes": ["By Löwdin's projections, Bi1's p orbital along the axis of Vzz holds 0.66 electrons, and the two across it 0.49 each on average; Bi2's p orbital along the axis of Vzz holds 0.54 electrons, and the two across it 0.48 each on average. These counts move charge from anions to cations, so they compare only between sites with like neighbours, and to about 0.03 electron. In our tests an imbalance of under 0.2 electron followed the gradient poorly.", "Where the asymmetry is near 1, Vzz's sign and axis say little.", "The remaining notes are on the crystal's structure and ground state.", "Without spin–orbit coupling, a wide gap in r²SCAN of an oxide of Bi is typically within about 10% of the measured edge of absorption."]}, "run_times": {"this_property": ["r²SCAN single point with electric field gradients (34 atoms, 120 k-points, 800 eV cutoff): 50 s on 16 vCPUs (AMD EPYC).", "r²SCAN single point (34 atoms, 120 k-points): 31 s on 16 vCPUs (AMD EPYC).", "Together these used 22 vCPU-minutes."]}}